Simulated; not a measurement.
{"formula": "K3NiH5", "space_group": "P4/mbm", "property": "band gap", "method": {"name": "HSE06, without phonons or spin–orbit coupling, but for the values that name the coupling", "program": "dft", "known_error": "In our tests on eight compounds of Cr, Fe, Co or Ni without moments, HSE06's gap was always wider than the measured one, by 0.5 to 2.3 eV, about as much as it lay above plain r²SCAN's."}, "notes": ["HSE06's band edges were sought on its k-mesh, at points where the ground state's bands lie at or near their edges, and where its own levels pointed to a narrower gap. So a place that symmetry doesn't fix is usually taken from those bands, and is only rough.", "Coordinates of k are in the reciprocal axes of the conventional cell."], "values": {"band_gap_eV": 3.96, "gap_type": "indirect", "valence_top_at": "Z", "conduction_bottom_at": "near k = (0.29, 0.29, 0)", "least_direct_gap_eV": 4.0, "least_direct_gap_at": "near k = (0.29, 0.29, 0)", "band_gap_with_spin_orbit_eV": 3.93}, "structure": {"cell": {"a": 7.233, "c": 5.64}, "sites": [["K", "2a", 0, 0, 0], ["K", "4h", 0.1823, 0.6823, 0.5], ["Ni", "2d", 0, 0.5, 0], ["H", "2b", 0, 0, 0.5], ["H", "8k", 0.3937, 0.8937, 0.1895]], "relaxed_in": "r²SCAN", "starting_structure": "a guess, made by putting other elements into another crystal's structure, and relaxing or resizing it with learned potentials"}, "ground_state": {"method": "r²SCAN", "program": "dft", "energy_above_hull_meV_per_atom": 9, "band_gap_eV": 2.38, "magnetic_order": "none"}, "notes_on_the_results": {"notes": ["The gap with spin–orbit coupling is HSE06's, less the 0.03 eV that the coupling takes from the gap in r²SCAN on this structure."]}, "run_times": {"this_property": ["HSE06 single point with band energies (18 atoms, 36 k-points, bands at 6 k-points): 16 s on 16 vCPUs (Intel Xeon).", "r²SCAN+SOC single point with band energies (18 atoms, 36 k-points, with a search for the band edges over many further k-points): 9 s on 16 vCPUs (Intel Xeon).", "Together these used 6.7 vCPU-minutes.", "Of these, the runs added for a study of the band edges with spin–orbit coupling (methods run: r²SCAN+SOC) used 2.4 vCPU-minutes.", "A calculation may also rest on runs that weren't added for it."]}}